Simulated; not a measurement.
{"formula": "Cs2Ho2PaS6", "space_group": "C2/m", "property": "magnetic ground state among collinear orders", "method": {"name": "r²SCAN+rVV10", "program": "our DFT code", "known_error": "On compounds of Ce, Yb and the actinides in our tests, it told rightly whether a magnet has a net moment or is an antiferromagnet in 29 of 41, and gave moments to 30 of 43 that have no magnetic order. Its competing phases and elements may have used any of our builds. Put on one zero, their energies agreed within 0.13 meV per atom in nine of ten, but about one magnetic run in fifty ended in another state."}, "notes": ["The moments are spins alone, and a site's is that within a sphere whose radius is about 0.4 of its atom's shortest bond.", "The values with spin–orbit coupling rest on a further run, with no atom moved and the spins started along c. All the others leave it out. That run, and the one without it on the same k-points, are VASP's in r²SCAN, since our DFT code can't add it with our PAW files that hold 4f electrons in the core. VASP's hold them there too.", "Few compounds of Pa have been made, so a missing competing phase is likelier than usual.", "Ho is calculated as trivalent, with its 4f electrons held in the core, so their moment and levels are left out. Its PAW file is pslibrary's, regenerated with an added f projector that was set by agreement with VASP.", "A partly filled 5f shell has several states in r²SCAN, and a calculation can end in one that is up to 0.1 eV per atom above the lowest, with another gap and another ranking of the magnetic orders.", "The moments on protactinium are the spins alone, without the orbital moment, which opposes the spin and is usually as large or larger. The real moments on protactinium, and their order, may be quite different, or they may vanish.", "r²SCAN puts the filled 5f levels of protactinium too high and the empty ones too low, so the real gap may be much wider than r²SCAN's.", "The ground state's values with spin–orbit coupling are our DFT code's without it, plus the changes that VASP finds in r²SCAN, since our DFT code can't add it with our PAW files that hold 4f electrons in the core."], "caution": "Some of these results are doubtful; see the notes after them.", "structure": {"cell": {"a": 6.941, "b": 12.04, "c": 8.5, "beta": 106}, "sites": [["Cs", "4g", 0, 0.1677, 0], ["Ho", "4h", 0, 0.3336, 0.5], ["Pa", "2c", 0, 0, 0.5], ["S", "4i", 0.2731, 0, 0.3209], ["S", "8j", 0.2266, 0.1671, 0.6788]], "relaxed_in": "r²SCAN+rVV10", "starting_structure": "a calculated one from the Alexandria database"}, "values": {"magnetic_order_without_4f_moments": "ferromagnetic", "kind_of_order_is_decided_in_this_method": false, "net_moment_without_4f_moments_μB_per_formula_unit": 1.0, "magnetisation_without_4f_moments_T": 0.034, "site_moments_without_4f_moments_μB": {"Pa": 0.91}, "with_spin_orbit": {"sizes_of_spin_moments_without_4f_moments_μB": {"Pa": 0.88}, "net_spin_moment_without_4f_moments_μB_per_formula_unit": 0.95}, "without_it_on_the_same_k_points": {"sizes_of_spin_moments_without_4f_moments_μB": {"Pa": 0.92}, "net_spin_moment_without_4f_moments_μB_per_formula_unit": 1.0}, "list_of_orders": [{"order": "parallel spins", "energy_meV_per_magnetic_atom": 0}, {"order": "spins opposed in none of the Pa–Pa pairs at 6.95 Å and all at 8.50 Å", "energy_meV_per_magnetic_atom": 0.0}, {"order": "spins opposed in 2/3 of the Pa–Pa pairs at 6.95 Å and none at 8.50 Å", "energy_meV_per_magnetic_atom": 2.7}, {"order": "spins opposed in 2/3 of the Pa–Pa pairs at 6.95 Å and all at 8.50 Å", "energy_meV_per_magnetic_atom": 2.7}]}, "ground_state": {"method": "r²SCAN+rVV10", "program": "our DFT code", "energy_above_hull_meV_per_atom": 0}, "notes_on_the_results": {"notes": ["By their coarse meshes of k-points, the list's energies can be several meV off.", "The magnetic order is undecided, since the lowest states are too close to rank with confidence. One of them has opposed spins and no net moment, and the values are for another.", "This is the lowest state found from eight collinear starts. The list's distances and energies, per Pa, are from rougher runs with fewer k-points, on the structure relaxed from parallel spins. With the full k-points, and relaxed only where that promised a gain, the best other state lies within 0.1 meV per Pa of it. In the rougher runs, an opposed order at +2.7 meV per Pa has a gap in r²SCAN+rVV10 that is 0.06 eV wider than parallel spins'. The list leaves out further states, from +3.0 up."]}}